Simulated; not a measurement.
{"formula": "LaAu2Ge2", "space_group": "P4/nmm", "property": "orbital make-up of the electronic states", "method": {"name": "r²SCAN, with Löwdin's projections of the states", "program": "our DFT code", "known_error": "In our tests on 61 crystals, our DFT code and VASP agreed within 0.05 eV on a centre and 1 point on a share nine times in ten, but another choice of orbitals often changes a share by 10 to 60% of itself, and typically moves a centre by 0.1 eV, or by 0.3 for an early metal's d and 0.7 for a metal's p."}, "notes": ["Our DFT code projects the states on free atoms' orbitals, made orthogonal by Löwdin's method, and our own script averages over energy, so counts and shares are approximate.", "A shell's centre is the mean energy of the middle 80% of its filled states, over all its element's atoms, and its marks are the means around their 10% and 90% points. Its count includes its share of the bonds, so a formally empty shell has one too.", "Energies are from the Fermi level, and states are counted down to −12 eV, or −17 for La 5d, Ge 4s and Ge 4p. A shell may have gaps between its marks, so its centre is a mean and needn't be a level. Weight in a distant band can pull a mark far out, and the centre too.", "Densities of states are of both spins, and are converged to about 5%, except beside narrow peaks and in dips. Those at the Fermi level are averaged over about 0.1 eV, so beside a steep edge they take in its tail.", "The rest of the states lies in shells that aren't named, such as most elements' outer s, or in no orbital, as between the atoms. Most metals' empty p shells aren't projected on, so their neighbours' counts and shares take in part of that weight.", "The d shell of La is wide enough to take in part of the neighbours' states, so its weight in the filled states and at the Fermi level can be too high.", "The f shell of La is empty in the free atom, so its count is mixed in from other states, and its weight in the filled states and at the Fermi level depends much on the projection.", "These states are calculated without spin–orbit coupling, which would split Au 5d."], "structure": {"origin_choice": 2, "cell": {"a": 4.506, "c": 10.374}, "sites": [["La", "2c", 0.25, 0.25, 0.2488], ["Au", "2a", 0.75, 0.25, 0], ["Au", "2c", 0.25, 0.25, 0.6257], ["Ge", "2b", 0.75, 0.25, 0.5], ["Ge", "2c", 0.25, 0.25, 0.8678]], "relaxed_in": "r²SCAN", "starting_structure": "a calculated one from the Open Quantum Materials Database"}, "values": {"filled_shells": {"La 5d": {"electrons_per_atom": 2.1, "centre_eV": -2.73, "lower_mark_eV": -8.2, "upper_mark_eV": -0.4}, "La 4f": {"electrons_per_atom": 0.2, "centre_eV": -1.9, "lower_mark_eV": -5.9, "upper_mark_eV": -0.2}, "Au 5d": {"electrons_per_atom": 9.5, "centre_eV": -5.38, "lower_mark_eV": -6.7, "upper_mark_eV": -3.6}, "Ge 4s": {"electrons_per_atom": 1.5, "centre_eV": -8.74, "lower_mark_eV": -10.9, "upper_mark_eV": -2.5}, "Ge 4p": {"electrons_per_atom": 2.9, "centre_eV": -3.52, "lower_mark_eV": -6.8, "upper_mark_eV": -0.7}}, "states_at_the_fermi_level_per_eV_per_atom": 0.31, "mean_states_per_eV_per_atom_in_ranges_from_the_fermi_level": {"−1.5 to 0 eV": 0.44, "−0.3 to 0 eV": 0.37, "0 to 0.3 eV": 0.31, "0 to 1.5 eV": 0.35}, "shares_at_the_fermi_level_percent": {"Ge 4p": 37, "La 5d": 29, "Au 5d": 13, "La 4f": 6, "Ge 4s": 5, "the rest": 10}, "states_at_the_fermi_level_per_eV_per_atom_of_its_element": {"La 5d": 0.45, "La 4f": 0.093, "Au 5d": 0.097, "Ge 4s": 0.038, "Ge 4p": 0.29}}, "ground_state": {"method": "r²SCAN", "program": "our DFT code", "energy_above_hull_meV_per_atom": 0, "magnetic_order": "none"}, "notes_on_the_results": {"notes": ["Within 1.5 eV of the Fermi level the density of states, per eV and atom and averaged over about 0.1 eV, is highest (0.79) at the upper end of that range. Within 1.5 eV of the Fermi level it is lowest (0.23) at +0.50 eV.", "The remaining notes are on the crystal's structure and ground state.", "The crystal's relaxation began in space group P2_1/m with 10 atoms in the primitive cell, and ended within 0.03 Å of the higher symmetry of space group P4/nmm."]}, "run_times": {"this_property": ["Our DFT code, r²SCAN single point with density of states (10 atoms, 256 k-points, 1,575-point k-mesh for the density of states): 51 s on 16 vCPUs (Intel Xeon)."]}}